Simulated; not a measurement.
{"formula": "Li3OsH7", "space_group": "Cm", "property": "lattice thermal conductivity", "of": {"temperature_K": 300}, "method": {"name": "harmonic phonons by finite displacements in r²SCAN", "program": "Our DFT code for the forces and phonopy 4.13 for the interpolation, with our own scripts for the force constants and sums", "known_error": "In our tests of r²SCAN, 11 of 136 crystals with a measured structure had an imaginary mode, and in 7 crystals whose lowest mode was at 20i to 73i cm⁻¹, VASP's lay within 9 cm⁻¹ of it."}, "notes": ["Wavevectors q are in the reciprocal axes of the conventional cell.", "The values leave out spin–orbit coupling.", "The remaining notes are on the crystal's structure and ground state.", "The gap in r²SCAN is typically 20 to 30% too narrow, by our tests.", "With spin–orbit coupling a gap in r²SCAN is usually too narrow, so it needn't be nearer the real one than the gap without."], "caution": "Some of these results are doubtful; see the notes after them.", "values": {"conductivity_W_per_m_K": null}, "structure": {"cell": {"a": 6.788, "b": 6.835, "c": 4.923, "beta": 131.02}, "sites": [["Li", "2a", 0, 0, 0], ["Li", "4b", -0.0035, 0.2794, 0.5349], ["Os", "2a", 0.5377, 0, 0.0823], ["H", "2a", 0.3581, 0, 0.2096], ["H", "2a", 0.6983, 0, 0.9285], ["H", "2a", 0.8355, 0, 0.4961], ["H", "4b", 0.108, 0.2669, 0.2089], ["H", "4b", 0.3162, 0.1377, 0.7325]], "relaxed_in": "r²SCAN", "starting_structure": "a calculated one from the Alexandria database"}, "ground_state": {"method": "r²SCAN", "program": "our DFT code", "energy_above_hull_meV_per_atom": 40, "magnetic_order": "none"}, "notes_on_the_results": {"notes": ["No conductivity was calculated, since the Boltzmann equation needs every phonon to be real.", "There are imaginary modes at 13 of the 16 wavevectors that were calculated. The lowest calculated mode is 160i cm⁻¹ at q = (1, 0, 1/2). It has 54% of its kinetic energy on Li and 41% on H. H moves furthest. So the crystal would distort at 0 K, unless zero-point motion prevents it. Heat can make such a structure stable, which harmonic phonons can't show.", "The remaining notes are on the crystal's structure and ground state.", "The crystal lies 40 meV per atom above another structure of this formula, one built by analogy with a form of Na₃OsH₇, in space group P4_2/mnm."]}, "run_times": {"this_property": ["Our DFT code, r²SCAN single point, 162 runs: from 6 s (11 atoms, 128 k-points) to 20 s (22 atoms, 64 k-points) on 4 vCPUs (Intel Xeon), summing to 36 min.", "Our DFT code, r²SCAN single point, 214 runs (44 atoms, 32 k-points): 4 to 23 s each on 16 vCPUs, summing to 36 min.", "Our DFT code, r²SCAN DFPT permittivity and Born charges with their ground state (11 atoms, 5×5×5 k-mesh, further k-points of its own for the field's response): 8 s on 16 vCPUs (Intel Xeon).", "phonopy, phonon spectrum and thermal properties from given force constants (11 atoms): 4 s on 4 vCPUs (AMD EPYC).", "phonopy, phonon density of states from given force constants (11 atoms): 3 s on 4 vCPUs (AMD EPYC).", "Together these used 12 vCPU-hours."]}}